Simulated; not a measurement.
{"material": "AlN with Mg on 12.5% of the cation sites and Hf on 12.5% of the cation sites, with the dopants in quasi-random arrangement 4, stress-free", "series": ["AlN with 6 Mg on cation sites and 6 Hf on cation sites, in a cell of 48 formula units, stress-free: the dopants' arrangement changes", "AlN with n Mg on cation sites and n Hf on cation sites, in a cell of 48 formula units, with the dopants in quasi-random arrangement 4, stress-free: the number n changes"], "method": "Plane-wave PAW DFT in our DFT code, with static nuclei, in a neutral periodic cell of 48 formula units, Al36Mg6Hf6N48. Structures were searched with the learned potential PET-MAD, which also proposed the steps, and relaxed on r²SCAN+rVV10's forces at the k-point (¼, ¼, ¼). Values in r²SCAN, PBEsol and LDA are each relaxed again in that functional, on its own lattice, and HSE06's are single points on the r²SCAN+rVV10 structures. Energies, gaps and charges are taken on four k-points that include Γ, after a search for lower electronic states, which also tries spin in the main method, and in the others if the gap is narrow. A gap is between the last filled and the first empty level there, a defect's included. The smooth cutoff is centred at 570 eV, or 510 eV in HSE06. The cell's size and c/a are free, and it keeps its hexagonal shape. The cations are in one fixed quasi-random arrangement. Coordinations are Hoppe's effective ones, with their weighted bond lengths. The dopants' and vacancies' sites aren't searched again in the reversed state, so it can differ in energy. Uniform reversal is a climbing elastic band on which the columns of atoms along c are held in step. The atoms are otherwise free. A barrier is its top over the starting state. That top wasn't tested for a second unstable direction, so a lower way may lie beside it. The polarisation is half the charge that a reversal moves along c, by Berry phases. Those phases, and the images' and the reversed state's energies, are at (¼, ¼, ¼). The steepest slope is the field along c at which the band's own path would run downhill throughout. Nothing is relaxed in a field, so it only estimates the intrinsic coercive field. Real films switch by nuclei and moving walls, at lower fields. The free path holds no atoms, and its barrier depends on the cell's size. It was searched with PET-MAD, on which its way between the saddles rests. The other methods have only the saddle that is highest in the main one.", "known_errors": ["The checks against measurements give mean differences, for r²SCAN+rVV10 unless another method is named. Our marks were set beforehand. A value's is in brackets, and changes between compositions or stresses have to be within 50% of their size, with 80% going the right way.", "The polarisation, against the remanent one of AlScN, AlBN, AlYN, AlGdN, GaScN and ZnMgO films: 7% off on 15 values (mark 10%); the changes are 37% off; 6 of 6 go the right way. This met our marks.", "The steepest slope of a uniform reversal's energy against its polarisation, in stress-free cells, against alloy films' coercive fields: 4.0 times as large on 9 values (mark 50%). This missed our marks. In clamped AlScN it's 6 times. Films switch by nuclei and moving walls.", "That slope's relative changes, against those of coercive fields: the changes are 39% off; 12 of 14 go the right way. This met our marks.", "Barriers have no measured values. Other dopants weren't checked, nor the effects of vacancies.", "VASP's r²SCAN+rVV10 differs by 1% on 6 barriers (of 228 meV per formula unit on average).", "In undoped crystals, on 24 barriers (of 409 meV per formula unit on average), the differences from the RPA are 3% for r²SCAN+rVV10, 4% for r²SCAN, 8% for PBEsol, 4% for LDA and 2% for HSE06.", "The free path is searched twice, the second time harder, and the lower sound one is kept. ", "Our DFT code warns that the Berry phases' mesh is coarse, but 2×2×4 k-points changed 7 polarisations by 0.2% at most.", "Another quasi-random arrangement of the dopants changed 12 uniform barriers by 4% on average, and 19 meV per formula unit at most."], "starting_state": {"r²SCAN+rVV10": {"a_A": 3.197, "c_A": 5.035, "c_over_a": 1.575, "mean_u": 0.3859, "least_and_most_buckling_of_a_column_A": [0.43, 0.65], "volume_per_cation_site_A3": 22.28, "by_element": {"Al": {"coordination": 4.0, "bond_A": 1.899, "bader_charge_e": 2.5}, "Mg": {"coordination": 4.0, "bond_A": 2.056, "bader_charge_e": 1.7}, "Hf": {"coordination": 4.0, "bond_A": 2.038, "bader_charge_e": 2.32}, "N": {"coordination": 3.9, "bond_A": 1.926, "bader_charge_e": -2.37}}}, "gap_eV": {"r²SCAN+rVV10": 2.97, "HSE06": 3.81}}, "uniform_reversal": {"by the layered hexagonal structure": {"motion": "Each buckled layer flattens, and buckles the other way.", "barrier_meV_per_formula_unit": {"r²SCAN+rVV10": 139.1, "r²SCAN": 148.3, "PBEsol": 110.2, "LDA": 106.7, "HSE06": 137.6}, "polarisation_uC_per_cm2": {"r²SCAN+rVV10": 122.6, "r²SCAN": 122.7, "PBEsol": 121.6, "LDA": 123.3}, "steepest_slope_as_a_field_there_and_back_MV_per_cm": {"r²SCAN+rVV10": [18.9, 19.9], "r²SCAN": [20.0, 20.9], "PBEsol": [15.4, 16.4], "LDA": [15.5, 16.4]}, "reversed_state's_energy_meV_per_formula_unit": {"r²SCAN+rVV10": 0.3, "r²SCAN": 0.3, "PBEsol": 0.6, "LDA": 0.5}, "r²SCAN+rVV10": {"anions'_mean_travel_against_the_cations_A": 1.146, "effective_charge_of_an_anion_over_that_travel_e": -2.98, "images": {"charge_switched_uC_per_cm2": [0.0, 8.1, 19.8, 36.8, 60.6, 91.5, 125.8, 158.0, 187.7, 210.1, 226.1, 237.1, 245.3], "energy_meV_per_formula_unit": [0.0, 10.3, 39.5, 81.7, 120.5, 135.3, 132.4, 138.8, 122.5, 82.3, 40.1, 11.3, 0.3], "largest_force_left_eV_per_A": 0.06}}, "top": {"r²SCAN+rVV10": {"a_A": 3.355, "c_A": 4.352, "c_over_a": 1.297, "mean_u": 0.5303, "least_and_most_buckling_of_a_column_A": [-0.15, -0.09], "volume_per_cation_site_A3": 21.21, "by_element": {"Al": {"coordination": 4.2, "bond_A": 1.938, "bader_charge_e": 2.52}, "Mg": {"coordination": 4.5, "bond_A": 2.079, "bader_charge_e": 1.71}, "Hf": {"coordination": 4.7, "bond_A": 2.076, "bader_charge_e": 2.34}, "N": {"coordination": 4.2, "bond_A": 1.967, "bader_charge_e": -2.39}}}, "gap_eV": {"r²SCAN+rVV10": 1.66, "HSE06": 2.41}}}}, "lowest_free_path_found": {"search": "PET-MAD relaxed 10 paths, towards 1 reversed state. The one that was kept, by its r²SCAN+rVV10 top, began as the route by the layered hexagonal structure, taken by single columns. It has 20 high summits in PET-MAD, of which r²SCAN+rVV10 refined 1.", "barrier_meV_per_formula_unit": {"r²SCAN+rVV10": 71.9, "r²SCAN": 68.8, "PBEsol": 69.4, "LDA": 72.5, "HSE06": 67.2}, "r²SCAN+rVV10": {"barrier_eV_per_cell": 3.45, "barrier_over_the_lowest_uniform_one": 0.52, "columns_at_the_top": {"under a fifth of the way": 16, "on their way": 1, "over four fifths of the way": 7}}, "top": {"r²SCAN+rVV10": {"a_A": 3.21, "c_A": 5.072, "c_over_a": 1.58, "mean_u": 0.4565, "least_and_most_buckling_of_a_column_A": [-0.65, 0.67], "volume_per_cation_site_A3": 22.63, "by_element": {"Al": {"coordination": 3.9, "bond_A": 1.891, "bader_charge_e": 2.5}, "Mg": {"coordination": 3.9, "bond_A": 2.062, "bader_charge_e": 1.7}, "Hf": {"coordination": 4.0, "bond_A": 2.048, "bader_charge_e": 2.34}, "N": {"coordination": 3.8, "bond_A": 1.921, "bader_charge_e": -2.38}}}, "gap_eV": {"r²SCAN+rVV10": 2.45, "HSE06": 3.25}}}, "changes": {"from": "AlN with Mg on 12.5% of the cation sites and Hf on 12.5% of the cation sites, stress-free", "the barrier to uniform reversal by the layered hexagonal structure, in meV per formula unit": {"r²SCAN+rVV10": 22.7, "r²SCAN": 22.9, "PBEsol": 20.4, "LDA": 20.9, "HSE06": 22.5, "methods_agree_on_the_sign": "yes"}, "the barrier on the lowest free path found, in meV per formula unit": {"r²SCAN+rVV10": 5.7, "r²SCAN": 5.4, "PBEsol": 6.3, "LDA": 6.7, "HSE06": 4.6, "methods_agree_on_the_sign": "yes"}, "the polarisation that reverses by the layered hexagonal structure, in μC/cm²": {"r²SCAN+rVV10": 3.9, "r²SCAN": 3.7, "PBEsol": 4.2, "LDA": 4.6, "methods_agree_on_the_sign": "yes"}}, "r²SCAN+rVV10_structure_at_the_top_by_the_layered_hexagonal_structure": {"cell_A": [[10.064, 0.0, 0.0], [0.0, 11.62, 0.0], [0.0, 0.0, 8.704]], "fractional_positions": {"Al": "0.0012 0.0024 0.9513; 0.1601 0.2520 0.9625; 0.0088 0.1675 0.2195; 0.1619 0.4158 0.2275; 0.0048 0.0010 0.4742; 0.0051 0.1683 0.7068; 0.1640 0.4189 0.6992; 0.0002 0.4977 0.9638; 0.1616 0.7509 0.9609; 0.0063 0.6618 0.2130; 0.1646 0.9131 0.2254; 0.0013 0.5018 0.4631; 0.1645 0.7473 0.4660; 0.0050 0.6638 0.7137; 0.1665 0.9131 0.7026; 0.3225 0.1698 0.2224; 0.4993 0.4222 0.2194; 0.3300 0.9983 0.4573; 0.4863 0.2572 0.4629; 0.3268 0.1682 0.7046; 0.4972 0.4247 0.7062; 0.5053 0.7483 0.9754; 0.3292 0.6720 0.2218; 0.3286 0.5040 0.4585; 0.5011 0.7437 0.4513; 0.3331 0.6710 0.7057; 0.4915 0.9053 0.7170; 0.6719 0.9941 0.9560; 0.8498 0.2535 0.9635; 0.8374 0.4202 0.2118; 0.8457 0.2569 0.4640; 0.8373 0.4235 0.7139; 0.8362 0.7422 0.9523; 0.8360 0.7399 0.4733; 0.6629 0.6647 0.7181; 0.8435 0.9083 0.7126", "Mg": "0.1652 0.2523 0.4669; 0.4859 0.2564 0.9658; 0.4954 0.9105 0.2135; 0.6713 0.4983 0.9650; 0.6693 0.6567 0.2097; 0.6690 0.4988 0.4655", "Hf": "0.3280 0.9987 0.9724; 0.3259 0.5057 0.9708; 0.6670 0.1775 0.2103; 0.6633 0.9939 0.4751; 0.6663 0.1771 0.7217; 0.8445 0.9096 0.2125", "N": "0.0114 0.0047 0.2354; 0.1641 0.2526 0.2261; 0.9908 0.1595 0.4815; 0.1657 0.4281 0.4750; 0.0032 0.9992 0.7227; 0.1654 0.2526 0.7310; 0.0018 0.1616 0.9781; 0.1556 0.4111 0.9846; 0.0015 0.5016 0.2281; 0.1634 0.7508 0.2339; 0.0028 0.6646 0.4828; 0.1661 0.9148 0.4775; 0.0041 0.5021 0.7310; 0.1669 0.7518 0.7250; 0.0031 0.6642 0.9759; 0.1505 0.9112 0.9828; 0.3219 0.0031 0.2309; 0.4849 0.2544 0.2344; 0.3401 0.1581 0.4793; 0.4824 0.4158 0.4768; 0.3288 0.9982 0.7265; 0.4870 0.2573 0.7231; 0.3172 0.1686 0.9815; 0.4936 0.4225 0.9837; 0.3264 0.5053 0.2309; 0.4928 0.7417 0.2252; 0.3316 0.6690 0.4765; 0.4871 0.9089 0.4881; 0.3276 0.5061 0.7245; 0.4944 0.7468 0.7355; 0.3288 0.6842 0.9826; 0.5116 0.9167 0.9698; 0.6693 0.0013 0.2316; 0.8490 0.2539 0.2294; 0.6668 0.1765 0.4788; 0.8502 0.4128 0.4834; 0.6701 0.9926 0.7247; 0.8459 0.2558 0.7304; 0.6798 0.1607 0.9749; 0.8477 0.4104 0.9771; 0.6697 0.4816 0.2295; 0.8485 0.7407 0.2333; 0.6667 0.6798 0.4929; 0.8447 0.9093 0.4829; 0.6666 0.4963 0.7239; 0.8422 0.7481 0.7259; 0.6714 0.6769 0.9645; 0.8383 0.9158 0.9698"}}, "run_times": ["one route's r²SCAN+rVV10 relaxations and elastic bands in our DFT code, with starts and steps from PET-MAD (96 atoms): 803 s on 8 vCPUs (AMD EPYC 9755).", "a search for paths with PET-MAD, and its r²SCAN+rVV10 saddles in our DFT code, 2 runs (96 atoms): 2,097 to 7,193 s each on 16 vCPUs (AMD EPYC 9755, Intel Xeon 6975P-C).", "r²SCAN+rVV10 single points in our DFT code, with a search for lower electronic states and Bader charges (96 atoms): 924 s on 8 vCPUs (AMD EPYC 9755).", "the phases, bands and saddle relaxed again in r²SCAN, in our DFT code, with steps from PET-MAD (96 atoms): 592 s on 8 vCPUs (AMD EPYC 9755).", "r²SCAN single points in our DFT code, with a search for lower electronic states (96 atoms): 375 s on 8 vCPUs (AMD EPYC 9755).", "the phases, bands and saddle relaxed again in PBEsol, in our DFT code, with steps from PET-MAD (96 atoms): 359 s on 8 vCPUs (AMD EPYC 9755).", "PBEsol single points in our DFT code, with a search for lower electronic states (96 atoms): 91 s on 8 vCPUs (AMD EPYC 9755).", "the phases, bands and saddle relaxed again in LDA, in our DFT code, with steps from PET-MAD (96 atoms): 320 s on 8 vCPUs (AMD EPYC 9755).", "LDA single points in our DFT code, with a search for lower electronic states (96 atoms): 65 s on 8 vCPUs (AMD EPYC 9755).", "HSE06 single points in our DFT code, with a search for lower electronic states (96 atoms): 38 s on one H100.", "r²SCAN+rVV10 single points in our DFT code, with a search for lower electronic states and Berry phases (96 atoms): 486 s on 8 vCPUs (AMD EPYC 9755).", "r²SCAN single points in our DFT code, with a search for lower electronic states and Berry phases (96 atoms): 515 s on 8 vCPUs (AMD EPYC 9755).", "PBEsol single points in our DFT code, with a search for lower electronic states and Berry phases (96 atoms): 110 s on 8 vCPUs (AMD EPYC 9755).", "LDA single points in our DFT code, with a search for lower electronic states and Berry phases (96 atoms): 125 s on 8 vCPUs (AMD EPYC 9755)."]}